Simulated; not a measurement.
{"formula": "Mg2P2Se6", "space_group": "R-3", "property": "lattice thermal conductivity", "of": {"temperature_K": 600}, "method": {"name": "the phonons' Boltzmann equation with three-phonon, four-phonon and isotope scattering, and wave-like tunnelling between branches, on forces from r²SCAN+rVV10", "program": "The DFT code, phono3py 4.13 and FourPhonon 1.3, with our own scripts for the force constants", "known_error": "In our test of r²SCAN+rVV10 near 300 K on 14 crystals of layers or chains, and none of molecules, it was typically a factor of 1.4 from the measured value, and mostly too high."}, "notes": ["The conductivity is a mean over directions, for the perfect lattice as it is at 0 K, whether or not that survives to this temperature.", "The force constants were fitted to the forces in 142 randomly displaced supercells, with Born charges found by perturbation theory with r²SCAN.", "Across weak bonds the value is the least sure: in three layered crystals, other random supercells moved it by 11 to 24%, and the ratio of the best direction to the worst by up to 37%.", "The strongest bonds set the cubic forces' share, which says little of a loosely held atom.", "The carriers' medians are weighted by the heat that each mode carries, and that of the free path needn't be the product of the other two. These medians follow whichever modes still carry the heat, so more scattering can raise them.", "The carriers' speed along a direction is only its part that way, and the figures that name no direction are of the mean.", "Branches are counted from the lowest at each wavevector.", "The phonons' mesh has 1,089 wavevectors, and a listed mode's share of the heat is that of all its equivalent wavevectors together. The modes nearest Γ also stand for the longer waves that the mesh misses, so their shares, and those of the lowest frequencies, depend on the mesh.", "Tunnelling between branches is in the conductivity, and is left out of the shares of the heat and of the medians.", "The grains' walls are taken to scatter every phonon. The values by axis within one grain have the bulk crystal's tunnelling.", "Wavevectors q are in the reciprocal axes of the conventional cell.", "The remaining notes are on the crystal's structure and ground state.", "The gap in r²SCAN+rVV10 is typically 20 to 30% too narrow, by our tests."], "caution": "Some of these results are doubtful; see the notes after them.", "structure": {"cell": {"a": 6.394, "c": 20.234}, "sites": [["Mg", "6c", 0, 0, 0.1678], ["P", "6c", 0, 0, 0.4451], ["Se", "18f", 0.0016, 0.3384, 0.2514]], "relaxed_in": "r²SCAN+rVV10", "starting_structure": "a measured one from the Crystallography Open Database"}, "values": {"conductivity_W_per_m_K": 2.3, "conductivity_by_axis_W_per_m_K": {"a": 3.1, "b": 3.1, "c": 0.62}, "isotopically_pure_conductivity_W_per_m_K": 2.3, "conductivity_in_100_nm_grains_W_per_m_K": 1.8, "conductivity_by_axis_within_one_100_nm_grain_W_per_m_K": {"a": 2.4, "b": 2.4, "c": 0.41}, "frequency_below_which_heat_is_carried_in_100_nm_grains_cm-1": {"50%": 50, "90%": 99}, "percent_of_heat_by_the_lowest_three_branches_in_100_nm_grains": 72, "lattice_thermal_diffusivity_mm2_per_s": 1.4, "isochoric_heat_capacity_MJ_per_m3_K": 1.69, "heat_carriers": {"median_free_path_nm": 24, "median_speed_km_per_s": 2.4, "median_lifetime_ps": 8.3, "percent_of_heat_capacity_that_carries_half_the_heat": 1.2}, "heat_carriers_along_the_best_direction": {"median_speed_km_per_s": 2.1, "median_lifetime_ps": 7.9, "percent_of_heat_capacity_that_carries_half_the_heat": 0.79}, "heat_carriers_along_the_worst_direction": {"median_speed_km_per_s": 1.5, "median_lifetime_ps": 23, "percent_of_heat_capacity_that_carries_half_the_heat": 0.08}, "frequency_below_which_heat_is_carried_cm-1": {"50%": 46, "90%": 83}, "percent_of_heat_by_frequency_cm-1": {"0 to 20": 12, "20 to 40": 28, "40 to 60": 33, "60 to 80": 15, "80 to 100": 4, "100 to 120": 4, "over 120": 4}, "percent_of_heat_by_branch": {"1": 23, "2": 25, "3": 29, "4": 13, "5": 0, "6": 1, "7 to 30": 9}, "modes_that_carry_the_most_heat": [{"branch": 3, "at": "q = (1/11, 0, 0)", "equivalent_wavevectors": 6, "frequency_cm-1": 27, "speed_km_per_s": 4.7, "lifetime_ps": 22, "percent_of_heat": 3.9}, {"branch": 3, "at": "q = (1/11, 0, 1/3)", "equivalent_wavevectors": 6, "frequency_cm-1": 28, "speed_km_per_s": 4.5, "lifetime_ps": 20, "percent_of_heat": 2.8}, {"branch": 3, "at": "q = (0, 1/11, 1/3)", "equivalent_wavevectors": 6, "frequency_cm-1": 28, "speed_km_per_s": 4.5, "lifetime_ps": 19, "percent_of_heat": 2.7}, {"branch": 2, "at": "q = (1/11, 0, 0)", "equivalent_wavevectors": 6, "frequency_cm-1": 16, "speed_km_per_s": 3.0, "lifetime_ps": 32, "percent_of_heat": 2.2}, {"branch": 2, "at": "q = (0, 1/11, 1/3)", "equivalent_wavevectors": 6, "frequency_cm-1": 18, "speed_km_per_s": 2.8, "lifetime_ps": 28, "percent_of_heat": 1.5}, {"branch": 2, "at": "q = (1/11, 0, 1/3)", "equivalent_wavevectors": 6, "frequency_cm-1": 18, "speed_km_per_s": 2.8, "lifetime_ps": 27, "percent_of_heat": 1.5}, {"branch": 1, "at": "q = (1/11, 0, 1/3)", "equivalent_wavevectors": 6, "frequency_cm-1": 16, "speed_km_per_s": 2.1, "lifetime_ps": 43, "percent_of_heat": 1.4}, {"branch": 3, "at": "q = (1/11, 1/11, 0)", "equivalent_wavevectors": 6, "frequency_cm-1": 45, "speed_km_per_s": 4.4, "lifetime_ps": 11, "percent_of_heat": 1.4}], "heat_capacity_weighted_anharmonic_linewidth_percent_of_frequency": 3.9, "cubic_forces_at_classical_thermal_displacements_percent_of_harmonic": 23, "four_phonon_percent_of_heat_carrying_phonons_scattering": 14, "tunnelling_percent_of_conductivity": 6}, "ground_state": {"method": "r²SCAN+rVV10", "program": "dft", "energy_above_hull_meV_per_atom": 0, "magnetic_order": "none"}, "notes_on_the_results": {"notes": ["The conductivity would be 17% higher without four-phonon scattering, and 3% lower in the relaxation-time approximation.", "Our own correction for the longest sound waves, which phono3py's mesh samples poorly, gives 8% of the conductivity.", "Tunnelling isn't calculated again for the mean values without four-phonon scattering, with one isotope of each element and in grains, but is held at 0.15 W/(m K).", "By the fitted force constants, the lowest optical mode at Γ is 57 cm⁻¹, moving the atoms mostly perpendicular to c, with 86% of its kinetic energy on Se and 14% on Mg; and the lowest mode of the waves that double the cell, at q = (0, 0, 3/2), is 25 cm⁻¹, moving the atoms mostly perpendicular to c, with 81% of its kinetic energy on Se and 11% on P. Under 40 cm⁻¹ the fit can be off by tens of cm⁻¹, and can hide a weak instability.", "A separate calculation of its harmonic spectrum, by frozen waves, found no imaginary mode at its own wavevectors."]}, "run_times": {"this_property": ["Drawing of randomly displaced supercells: 1 s on 4 vCPUs (AMD EPYC).", "r²SCAN+rVV10 single point, 146 runs: from 10 s (30 atoms, 12 k-points) to 27 s (50 atoms, 9 k-points) on 16 vCPUs (AMD EPYC), summing to 39 min.", "r²SCAN DFPT permittivity and Born charges with their ground state (10 atoms, 81 k-points, further k-points of its own for the field's response): 40 s on 16 vCPUs (AMD EPYC).", "phono3py and FourPhonon, phonon Boltzmann transport with three-phonon scattering and randomly sampled four-phonon processes, after a fit of force constants to given forces (10 atoms, 1,089 three-phonon q-points): 3.9 min on 16 vCPUs (AMD EPYC).", "Together these used 12 vCPU-hours."]}}